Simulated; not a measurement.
{"formula": "Na2LiAlH6", "space_group": "Fm-3m", "property": "large polarons", "method": {"name": "r²SCAN, by Fröhlich's model and Feynman's solution of it, from the band masses, the Born charges and the vibrations at Γ", "program": "dft", "known_error": "In our tests on six simple semiconductors and halides, the electrons' coupling lay within 20% of the value that follows from measurements in five (listed by Devreese, arXiv:cond-mat/0004497) and was half of it in CuCl (whose measured phonon we took from memory), and holes, edges of d or f bands and compounds of Pb, Bi or Po weren't tested."}, "notes": ["Masses are in electron masses, at the polar phonons' energy from each band edge, and α is the Fröhlich coupling. The model leaves out short-range forces, which can trap a carrier whatever its α.", "The remaining notes are on the crystal's structure and ground state.", "The gap in r²SCAN is typically 20 to 30% too narrow, by our tests."], "caution": "Some of these results are doubtful; see the notes after them.", "values": {"electron_frohlich_coupling": null, "electron_polaron_binding_meV": null, "electron_polaron_mass_m_e": null, "hole_frohlich_coupling": null, "hole_polaron_binding_meV": null, "hole_polaron_mass_m_e": null, "mean_longitudinal_polar_phonon_meV": null}, "structure": {"cell": {"a": 7.29}, "sites": [["Na", "8c", 0.25, 0.25, 0.25], ["Li", "4a", 0, 0, 0], ["Al", "4b", 0.5, 0.5, 0.5], ["H", "24e", 0.2617, 0, 0]], "relaxed_in": "r²SCAN", "starting_structure": "a calculated one from the Materials Project"}, "ground_state": {"method": "r²SCAN", "program": "dft", "energy_above_hull_meV_per_atom": 0, "magnetic_order": "none"}, "notes_on_the_results": {"notes": ["A vibration at Γ is imaginary, at 291i cm⁻¹, so the crystal would distort. That vibration's kinetic energy is 100% H.", "ε∞ is 3.32. What follows is for the undistorted crystal, and leaves out any vibration that stays imaginary with the long wave's own field. By the others, 1/ε∞ − 1/ε₀, as a mean over directions, is 0.217. The longitudinal polar modes that screen most lie between 27 and 197 meV. One mean stands for them only roughly. Of all this, only ε∞ counts as a value.", "Electrons, at Γ: the conductivity mass is 0.56, and α uses ⟨√m⟩² = 0.56. Summed over the polar modes, α is 2.06, and with a mean phonon of 95 meV the length √(ħ/2mω) is 8.5 Å. The polaron is bound by 202 meV, and its mass is 0.83. None of these numbers for the electrons counts as a value, since the crystal would distort, and since in r²SCAN another valley at L, or a flat stretch of the band, lies within 0.05 eV of their edge, and the model leaves that out.", "Holes, at X: the conductivity mass is 0.66, and α uses ⟨√m⟩² = 0.74. Summed over the polar modes, α is 2.37, and with a mean phonon of 95 meV the length √(ħ/2mω) is 7.3 Å. The polaron is bound by 234 meV, and its mass is 1.2. With the band's anisotropy, the coupling is taken to add to the polaron's mass as α = 2.71 would in a round band. By direction and band, the masses run from about 0.48 to 2.3 or more, so one mass stands for them only roughly. None of these numbers for the holes counts as a value, since the crystal would distort."]}, "run_times": {"this_property": ["r²SCAN DFPT Γ-point phonons, permittivity and Born charges with their ground state (10 atoms, 5×5×5 k-mesh, further k-points of its own for the field's response): 23 s on 4 vCPUs (AMD EPYC).", "r²SCAN single point with band energies, 5 runs (10 atoms, 5×5×5 k-mesh): from 5 s (bands at 3 k-points) to 6 s (bands at 6 k-points) on 4 vCPUs (AMD EPYC), summing to 29 s.", "Together these used 3.5 vCPU-minutes."]}}